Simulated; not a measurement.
{"formula": "Rb4RuO5", "space_group": "C2", "property": "electric field gradients and quadrupole couplings", "method": {"name": "r²SCAN", "program": "dft", "known_error": "In our tests on 74 crystals, none a known magnet or with a U, 83 quadrupole couplings lay typically 10% from the measured ones, but small ones can be far off, and in four salts with nearly degenerate d orbitals Fe's Mössbauer splittings were mostly 1.6 to 3 times too large."}, "notes": ["The gradients are for atoms at rest. Vzz is the tensor's principal value of largest size. A coupling is the size of eQVzz/h, for the isotope's tabulated quadrupole moment Q (Stone, IAEA, INDC(NDS)-0833, 2021). A site's number counts its element's sites in the structure's order.", "The gradients are those of the magnetic state, whose order, uneven filling of the orbitals or slight distortion can give a site a gradient or an asymmetry that the structure's symmetry forbids. Where it makes a site's atoms differ, the largest is given. An NQR line leaves out the hyperfine field of that order, which would split it.", "The remaining notes are on the crystal's structure and ground state.", "r²SCAN can choose the wrong magnetic order, or give one to a crystal that really has none."], "caution": "Some of these results are doubtful; see the notes after them.", "structure": {"cell": {"a": 11.452, "b": 5.923, "c": 7.807, "beta": 129.66}, "sites": [["Rb", "4c", 0.1187, 0, 0.8322], ["Rb", "4c", 0.1961, 0.5454, 0.6013], ["Ru", "2a", 0, 0.4959, 0], ["O", "2a", 0, 0.1933, 0], ["O", "4c", 0.0711, 0.4989, 0.8285], ["O", "4c", 0.173, 0.6367, 0.228]], "relaxed_in": "r²SCAN", "starting_structure": "a calculated one from the Alexandria database"}, "values": {"sites": {"Rb1": {"Vzz_1e21_V_per_m2": 9.29, "asymmetry": 0.27, "Vzz_axis": "at 65° to its shortest bond (to O)", "isotope": "87Rb", "quadrupole_coupling_size_MHz": 30.0, "highest_NQR_line_MHz": 15.2}, "Rb2": {"Vzz_1e21_V_per_m2": -8.02, "asymmetry": 0.78, "Vzz_axis": "at 60° to its shortest bond (to O)", "isotope": "87Rb", "quadrupole_coupling_size_MHz": 25.9, "highest_NQR_line_MHz": 14.2}, "Ru": {"Vzz_1e21_V_per_m2": -26.1, "asymmetry": 0.28, "isotope": "101Ru", "quadrupole_coupling_size_MHz": 290, "highest_NQR_line_MHz": 85.6}, "O1": {"Vzz_1e21_V_per_m2": -11.2, "asymmetry": 0.83, "isotope": "17O", "quadrupole_coupling_size_MHz": 6.92, "highest_NQR_line_MHz": 1.88}, "O2": {"Vzz_1e21_V_per_m2": 5.69, "asymmetry": 0.28, "isotope": "17O", "quadrupole_coupling_size_MHz": 3.52, "highest_NQR_line_MHz": 1.04}, "O3": {"Vzz_1e21_V_per_m2": -11.0, "asymmetry": 0.83, "isotope": "17O", "quadrupole_coupling_size_MHz": 6.78, "highest_NQR_line_MHz": 1.84}}}, "ground_state": {"method": "r²SCAN", "program": "dft", "energy_above_hull_meV_per_atom": 21, "magnetic_order": "antiferromagnetic"}, "notes_on_the_results": {"notes": ["Where the asymmetry is near 1, Vzz's sign and axis say little.", "The remaining notes are on the crystal's structure and ground state.", "The crystal's relaxation began in space group I4 with 10 atoms in the primitive cell, and didn't keep that symmetry.", "The crystal lies 21 meV per atom above another structure of this formula, one built by analogy with a form of Rb₄WO₅, in space group P-1.", "Without a U, the gap in r²SCAN of a compound with moments on an open d shell can be several times too narrow.", "The ground state leaves out spin–orbit coupling, which is strong on Ru, and can change or remove the moments, and with them the order and any gap."]}, "run_times": {"this_property": ["r²SCAN single point with electric field gradients (20 atoms, 108 k-points, spin-polarised): 51 s on 16 vCPUs (AMD EPYC)."]}}